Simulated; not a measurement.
{"formula": "AsTeSe4", "space_group": "C2/m", "property": "surface energy and work function", "of": {"face": "(1 1 -1)", "terminations": ["half a plane of Se, with Se at 0.10 Å and AsTe at 0.83 Å beneath it as cut", "half a plane of Se, with Se at 1.55 Å beneath it as cut"]}, "method": {"name": "r²SCAN+rVV10 on a slab", "program": "dft", "known_error": "In our r²SCAN tests, work functions were 0.2 eV too low on average and up to 0.7 (37 faces of 16 crystals), and five elements' mean surface energies within 21% of measurement; compounds' are untested."}, "notes": ["The surface stress is rough: in our test on one face of a metal, it went from 0.8 to 1.9 N/m with the mesh and the thickness.", "Layers, chains or molecules can stay where the learned potential left them, with forces under the limit, so the outer atoms' moves are unsure.", "The cut leaves half of one plane on each side, and a face that ends in a whole plane can have very different values.", "The cut breaks 5.3 Te–Se (2.77 Å) and 4.3 As–Se (2.67 Å) bonds per nm², for the two new faces together.", "The slab's two sides differ, so its energy and stress are their means, and any pair of numbers is in the order of the terminations.", "The slab is bare and stoichiometric. A learned potential (PET-OMat) chose its cut and starting positions, from which r²SCAN+rVV10 relaxed it, with its middle held. A reconstruction may have been missed, and no other thickness was tried.", "The values leave out spin–orbit coupling."], "caution": "Some of these results are doubtful; see the notes after them.", "structure": {"cell": {"a": 12.502, "b": 3.756, "c": 6.497, "beta": 99.77}, "sites": [["As", "2a", 0, 0, 0], ["Te", "2d", 0, 0.5, 0.5], ["Se", "4i", 0.1355, 0, 0.3635], ["Se", "4i", 0.369, 0, 0.1107]], "relaxed_in": "r²SCAN+rVV10", "starting_structure": "a calculated one from the Alexandria database", "slab": {"atoms": 60, "thickness_A": 16.0, "surface_cell": {"a": 7.5, "b": 13.05, "gamma": 106.5}}}, "values": {"mean_surface_energy_J_per_m2": 0.33, "work_function_eV": [5.19, 5.24], "mean_tensile_surface_stress_averaged_over_directions_N_per_m": -1.1, "outer_atoms_move_out_from_slab_middle_A": [{"Se": -0.41}, {"Se": -0.42}]}, "ground_state": {"method": "r²SCAN+rVV10", "program": "dft", "energy_above_hull_meV_per_atom": 70, "magnetic_order": "none"}, "notes_on_the_results": {"notes": ["Relaxing forms new Se–Se bonds of 2.32 Å.", "It moves Se atoms by up to 1.5 Å, so the values are of a face that has rearranged, and may no longer end as it was cut.", "Another cut of this face gives 0.28 J/m², as the mean of its two sides."]}, "run_times": {"this_property": ["The learned potential PET-OMat, first guess at the structure, which DFT may not use (6 atoms): 10 s on 4 vCPUs (AMD EPYC).", "The learned potential PET-OMat, screening and relaxations of candidate slabs, 3 runs (at most 112 atoms): from 20 s (1 face) to 3.2 min (15 faces) on 16 vCPUs (AMD EPYC), summing to 5.5 min.", "r²SCAN+rVV10 relaxation in a fixed cell, 6 runs (cell with vacuum): from 27 s (18 atoms, 60 k-points, 4 steps) to 7.7 min (60 atoms, 15 k-points, 12 steps) on 16 vCPUs (AMD EPYC), summing to 19 min.", "r²SCAN+rVV10 single point, 10 runs: from 16 s (6 atoms, 1,512 k-points) to 4.8 min (60 atoms, 40 k-points, cell with vacuum) on 16 vCPUs (AMD EPYC), summing to 16 min.", "r²SCAN+rVV10 single point with band energies (48 atoms, 48 k-points, bands at 17 k-points, cell with vacuum): 2.5 min on 16 vCPUs (AMD EPYC).", "Together these used 11 vCPU-hours.", "These runs were for 6 cuts of its faces together."]}}